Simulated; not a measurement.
{"formula": "CuCrO2", "space_group": "R-3m", "property": "the elastic constants, and the bulk, shear and Young's moduli, in a hybrid", "method": {"name": "small strains in a hybrid, starting from the crystal as relaxed in r²SCANh", "program": "dft", "run_in": "r²SCANh", "as_run": ["The DFT code strained the relaxed crystal in r²SCANh. Its stresses aren't corrected for its coarse k-mesh, since r²SCAN may not hold this insulator's state."], "by_quantity": ["bulk modulus: r²SCANh, Hill's mean"], "in_general": "The crystal is strained slightly along each independent direction, in the hybrid that relaxed it and its own magnetic order. Each cell's atoms are relaxed on a coarse k-mesh, and r²SCAN's change of stress on a fine one corrects for that, except in a magnetic or correlated insulator, or where a strain nearly closes r²SCAN's gap. The moduli are Hill's means at 0 K. The DFT code relaxes the crystal and each strained cell's atoms, and gives the stresses. Our own scripts combine them and fit the constants."}, "notes": ["The DFT code strained the relaxed crystal in r²SCANh. Its stresses aren't corrected for its coarse k-mesh, since r²SCAN may not hold this insulator's state."], "caution": "Some of these results are doubtful; see the notes after them.", "values": {"bulk_modulus_in_GPa": 178, "shear_modulus_in_GPa": 62, "Young's_modulus_in_GPa": 167}, "structure": {"cell": {"a": 2.964, "c": 17.059}, "sites": [["Cu", "3a", 0, 0, 0], ["Cr", "3b", 0, 0, 0.5], ["O", "6c", 0, 0, 0.1077]], "relaxed_in": "r²SCANh", "starting_structure": "a measured one from the Crystallography Open Database"}, "notes_on_the_results": {"notes": ["Elastic constants in GPa (atoms relaxed under strains of about 1%, x along a and y in the plane of a and b, averaged over magnetic domains): C₁₁ = 253, C₁₂ = 83.7, C₁₃ = 135, C₃₃ = 507, C₄₄ = 30.3, C₁₄ = −3.6.", "A polycrystal, by Hill's mean: bulk modulus 178 GPa, shear modulus 62.0 GPa, Young's modulus 167 GPa, Poisson's ratio 0.34. The crystal is so anisotropic that the mean is only a rough guide, since Reuss's and Voigt's bounds put the shear modulus between 50.8 and 73.1 GPa."]}, "run_times": {"this_calculation": ["r²SCANh relaxation in a fixed cell for the elastic constants, 9 runs (16 atoms, 36 k-points, spin-polarised): from 3.5 min (3 steps) to 10 min (6 steps) on 16 vCPUs, summing to 62 min."]}}